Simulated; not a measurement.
{"formula": "Ti3NbS8", "space_group": "R-3m", "property": "Bader charges", "method": {"name": "r²SCAN+rVV10, with Bader's analysis of the density", "program": "our DFT code", "known_error": "In our tests on over 100 crystals, our DFT code's and VASP's mean charges of an element differed by 0.01 e in the median, and by about 0.3 e at most, in perchlorates, where our DFT code's match a calculation with all the electrons."}, "notes": ["A Bader charge is not an oxidation state: in a salt it's usually smaller, and in an alloy it also counts how the atoms share the space.", "Our own script averages the atoms' charges, and gives any maximum of the density on a bond between two like atoms of a non-metal or metalloid to those atoms.", "Electrons between the atoms, as in an electride, count as an atom's unless the density has a maximum there."], "structure": {"cell": {"a": 6.799, "c": 17.836}, "sites": [["Ti", "9d", 0.5, 0, 0.5], ["Nb", "3b", 0, 0, 0.5], ["S", "6c", 0, 0, 0.246], ["S", "18h", 0.1648, 0.8352, 0.0855]], "relaxed_in": "r²SCAN+rVV10", "starting_structure": "a calculated one from the Alexandria database"}, "values": {"mean_charges_e": {"Ti": 1.83, "Nb": 1.97, "S": -0.93}, "mean_basin_volumes_Å3": {"Ti": 8.7, "Nb": 11.8, "S": 25.0}}, "ground_state": {"method": "r²SCAN+rVV10", "program": "our DFT code", "energy_above_hull_meV_per_atom": 22, "magnetic_order": "none"}, "notes_on_the_results": {"notes": ["The remaining notes are on the crystal's structure and ground state.", "The crystal's relaxation began in space group C2/m with 12 atoms in the primitive cell, and ended within 0.03 Å of the higher symmetry of space group R-3m."]}, "run_times": {"this_property": ["Our DFT code, r²SCAN+rVV10 single point with Bader charges (12 atoms, 384 k-points): 16 s on 16 vCPUs (AMD EPYC)."]}}